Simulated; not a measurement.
{"formula": "YbAg", "space_group": "Pm-3m", "property": "surface energy and work function", "of": {"face": "(1 0 0)", "terminations": ["Yb, with Ag at 1.81 Å beneath it as cut", "Ag, with Yb at 1.81 Å beneath it as cut"]}, "method": {"name": "r²SCAN on a slab", "program": "dft", "known_error": "In our r²SCAN tests, work functions were 0.2 eV too low on average and up to 0.7 (37 faces of 16 crystals), and five elements' mean surface energies within 21% of measurement; compounds' are untested."}, "notes": ["The surface stress is rough: in our test on one face of a metal, it went from 0.8 to 1.9 N/m with the mesh and the thickness.", "The cut breaks 30.6 Yb–Ag (3.13 Å), 7.6 Ag–Ag (3.62 Å) and 7.6 Yb–Yb (3.62 Å) bonds per nm², for the two new faces together.", "The slab's two sides differ, so its energy and stress are their means, and any pair of numbers is in the order of the terminations.", "The slab is bare and stoichiometric. A learned potential (PET-OMat) chose its cut and starting positions, from which r²SCAN relaxed it, with its middle held. A reconstruction may have been missed, and no other thickness was tried.", "The values leave out spin–orbit coupling.", "The remaining notes are on the crystal's structure and ground state.", "r²SCAN binds trivalent Yb too weakly, by about 0.6 eV for each Yb atom beyond its usual error, and divalent YbCl₂ by 0.4, in our tests against measurement. It also puts Yb's filled 4f levels too high, which narrows the gap of a compound of divalent Yb or closes it."], "caution": "The crystal's structure or ground state is in some doubt; see the notes after the results.", "values": {"mean_surface_energy_J_per_m2": 1.0, "work_function_eV": [3.17, 4.04], "mean_tensile_surface_stress_averaged_over_directions_N_per_m": 0.5, "outer_atoms_move_out_from_slab_middle_A": [{"Yb": -0.02}, {"Ag": -0.13}]}, "structure": {"cell": {"a": 3.617}, "sites": [["Yb", "1a", 0, 0, 0], ["Ag", "1b", 0.5, 0.5, 0.5]], "relaxed_in": "r²SCAN", "starting_structure": "a measured one from the Crystallography Open Database", "slab": {"atoms": 8, "thickness_A": 14.5, "surface_cell": {"a": 3.62, "b": 3.62, "gamma": 90.0}}}, "ground_state": {"method": "r²SCAN", "program": "dft", "energy_above_hull_meV_per_atom": 0, "magnetic_order": "none"}, "notes_on_the_results": {"notes": ["Another cut of this face gives 1.03 J/m².", "The remaining notes are on the crystal's structure and ground state.", "Spin–orbit coupling takes the ground state's density of states at the Fermi level from 1.02 to 1.82 per eV per atom. So large a change may come from a sharp peak, and is then unreliable."]}, "run_times": {"this_property": ["The learned potential PET-OMat, first guess at the structure, which DFT may not use (2 atoms): 14 s on 4 vCPUs (AMD EPYC).", "The learned potential PET-OMat, screening and relaxations of candidate slabs, 3 runs (at most 112 atoms): from 16 s (1 face) to 32 s (7 faces) on 16 vCPUs, summing to 74 s.", "r²SCAN relaxation in a fixed cell, 4 runs (cell with vacuum): from 24 s (16 atoms, 50 k-points, 4 steps) to 2.3 min (28 atoms, 40 k-points, 5 steps) on 16 vCPUs (Intel Xeon), summing to 3.6 min.", "r²SCAN relaxation in a fixed cell (8 atoms, 100 k-points, cell with vacuum, 4 steps): 20 s on 4 vCPUs (Intel Xeon).", "r²SCAN single point, 3 runs (cell with vacuum): from 19 s (16 atoms, 120 k-points) to 3.4 min (28 atoms, 77 k-points) on 16 vCPUs, summing to 4.1 min.", "r²SCAN single point, 7 runs: from 17 s (2 atoms, 4,050 k-points) to 2.5 min (4 atoms, 2,464 k-points) on 4 vCPUs (Intel Xeon), summing to 6.4 min.", "Together these used 2.9 vCPU-hours.", "These runs were for 5 cuts of its faces together."]}}